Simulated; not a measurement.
{"formula": "Ba6Sn2P", "space_group": "P2_1/c", "property": "band gap", "method": {"name": "HSE06, without phonons or spin–orbit coupling, but for the values that name the coupling", "program": "dft", "known_error": "We have no test on such magnets, and in our tests on 44 magnetic insulators of 3d metals HSE06 missed the measured gap by 0.7 eV on average."}, "notes": ["Whether the gap is direct is judged in the zone of the magnetic cell, which is twice as large as the crystal's primitive cell and folds its bands.", "That is with the moments along c, and is only an estimate, since a magnet's band edges may be other states in the two methods.", "The remaining notes are on the crystal's structure and ground state.", "r²SCAN can choose the wrong magnetic order, or give one to a crystal that really has none."], "values": {"band_gap_eV": 0.74, "gap_type": "indirect", "least_direct_gap_eV": 0.82, "band_gap_with_spin_orbit_eV": 0.73}, "structure": {"cell": {"a": 8.094, "b": 8.958, "c": 14.214, "beta": 124.48}, "sites": [["Ba", "4e", 0.1412, 0.0397, 0.2501], ["Ba", "4e", 0.2302, 0.6945, 0.0552], ["Ba", "4e", 0.3739, 0.1777, 0.0614], ["Sn", "4e", 0.2729, 0.085, 0.7461], ["P", "2a", 0, 0, 0]], "relaxed_in": "r²SCAN", "starting_structure": "a calculated one from the Alexandria database"}, "ground_state": {"method": "r²SCAN", "program": "dft", "energy_above_hull_meV_per_atom": 40, "band_gap_eV": 0.61, "band_gap_with_spin_orbit_eV": 0.6, "magnetic_order": "antiferromagnetic"}, "notes_on_the_results": {"notes": ["The gap with spin–orbit coupling is HSE06's, less the 0.01 eV that the coupling takes from the gap in r²SCAN on this structure.", "The remaining notes are on the crystal's structure and ground state.", "Each spin is spread over several atoms or lies between them. The spin density's absolute value adds up to 0.99 μB per formula unit, and the moments within atomic spheres, without their signs, to 0.15. The state that counts as parallel spins has a net moment of 1.00 μB per formula unit."]}, "run_times": {"this_property": ["HSE06 single point with band energies (36 atoms, 4 k-points, bands at 7 k-points, spin-polarised): 14 min on 32 vCPUs (Intel Xeon)."]}}